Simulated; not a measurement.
{"formula": "BaCuInSn2", "space_group": "Imm2", "property": "optical response and colour of a metal", "method": {"name": "r²SCAN", "program": "dft", "known_error": "In our tests on 21 metals, its reflectance near 633 nm missed the measured one by 4 percentage points in the median, but by 19 to 28 in copper, TiN and AuAl₂, and in an earlier test by 38 in VN."}, "notes": ["The spectrum is that of independent particles, without local fields or spin–orbit coupling. The free electrons' damping isn't calculated, but taken as 0.1 eV. The transitions between bands are smeared by 0.1 eV, and their lifetimes, which would smooth peaks and dips, are left out.", "A reflectance is a flat surface's at normal incidence, and the colour is that of its mirror reflection in daylight. They and ε are means over polarisations. The film is free-standing and has that mean ε, and the sunlight is AM1.5G. The sphere is far smaller than the wavelength, and a value for a range is a mean over photon energy.", "r²SCAN puts the filled d bands of Cu too high, so any transitions from them begin too low, in a true metal by some tenths of an eV.", "The lowest plasmon is taken as the first energy at which ε₁ rises through zero with an ε₂ under 2, or under 5 if that zero is sharp. The strongest peak of energy loss can lie far higher. Over 8 eV ε₁ often grazes zero, so the plasmon can be many eV wide, and another zero could have counted. Its energy hasn't been tested against measurement."], "structure": {"cell": {"a": 4.789, "b": 4.914, "c": 11.336}, "sites": [["Ba", "2a", 0, 0, 0], ["Cu", "2a", 0, 0, 0.36], ["In", "2b", 0, 0.5, 0.2593], ["Sn", "2a", 0, 0, 0.5916], ["Sn", "2b", 0, 0.5, 0.7531]], "relaxed_in": "r²SCAN", "starting_structure": "a guess, made by putting other elements into another crystal's structure, and relaxing or resizing it with learned potentials"}, "values": {"unscreened_plasma_energy_of_free_electrons_eV": 3.99, "least_unscreened_plasma_energy_over_polarisations_eV": 3.13, "polarisation_of_plasmon_and_onset": "along b", "lowest_plasmon_eV": 11.51, "interband_onset_eV": null, "reflectance_percent": {"450 nm": 61, "550 nm": 59, "633 nm": 58, "650 nm": 58}, "permittivity_at_633_nm": {"ε1": -0.3, "ε2": 25}, "interband_ε2": {"0.5 eV": 70, "0.75 eV": 37, "1 eV": 19, "1.25 eV": 21, "1.5 eV": 24, "2 eV": 24, "3 eV": 14, "5 eV": 5.5}, "plasmonic_quality_−ε1/ε2_at_633_nm": 0.01, "colour_CIELAB": {"L*": 81, "a*": 0, "b*": -2, "C*": 2}, "sunlight_absorbed_by_an_opaque_piece_percent": 39, "daylight_through_a_10_nm_film_percent": 19, "width_of_hyperbolic_range_eV": 0.0, "absorption_of_a_small_sphere_in_water_um2_per_um3": {"400 to 700 nm": 13, "700 to 1350 nm": 5.0}, "mean_interband_ε2_from_800_to_2500_nm": 31}, "ground_state": {"method": "r²SCAN", "program": "dft", "energy_above_hull_meV_per_atom": 2, "magnetic_order": "none"}, "notes_on_the_results": {"notes": ["The free electrons' plasma energy is 3.99 eV (3.8 along a, 4.8 along b and 3.1 along c). The plasmon is given for light polarised along b, where the crystal conducts best. With the transitions between bands, the lowest plasmon lies at 11.51 eV, where that polarisation's ε₁ rises through zero and ε₂, with the free electrons' part, is 0.39.", "Up to 8 eV, the mean ε₂ of the transitions between bands has a local peak of 25 at 1.8 eV. For light polarised along b, the ε₂ of the transitions between bands is already over 1 at 0.3 eV, the lowest energy that is looked at, so no onset is given. A clear window, in which it stays under 1 just above the plasmon, is looked for only where the plasmon lies under 5 eV.", "At 633 nm, by axis, ε is 0.60 + 27i along a, −6.9 + 22i along b and 5.4 + 26i along c. Depending on the polarisation, it reflects 58% along a, 62% along b and 55% along c, a contrast of 6 points by the unrounded values.", "The absorption of a small sphere of it in water has no strong, clear peak between 0.5 and 5 eV, but rises to 99 μm² per μm³ by 5 eV. The sphere's plasmon needs ε₁ near −3.5 and a small ε₂.", "From 0.81 eV to 2.38 eV, ε₁ is negative for one polarisation and positive for another. But to count as hyperbolic it has to be larger in size than ε₂ in both, and no such range is 0.05 eV wide. Within that stretch it comes nearest at 1.05 eV, where ε is −7.8 + 18i along a, −28 + 29i along b and 14 + 14i along c."]}, "run_times": {"this_property": ["r²SCAN single point with independent-particle optics (5 atoms, 480 k-points, 43 empty bands): 23 min on 4 vCPUs (AMD EPYC)."]}}